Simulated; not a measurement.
{"formula": "Hf3Pd2ZnAl3", "space_group": "P-62m", "property": "optical response and colour of a metal", "method": {"name": "r²SCAN", "program": "dft", "known_error": "In our tests on 21 metals, its reflectance near 633 nm missed the measured one by 4 percentage points in the median, but by 19 to 28 in copper, TiN and AuAl₂, and in an earlier test by 38 in VN."}, "notes": ["The spectrum is that of independent particles, without local fields or spin–orbit coupling. The free electrons' damping isn't calculated, but taken as 0.1 eV. The transitions between bands are smeared by 0.1 eV, and their lifetimes, which would smooth peaks and dips, are left out.", "A reflectance is a flat surface's at normal incidence, and the colour is that of its mirror reflection in daylight. They and ε are means over polarisations. The film is free-standing and has that mean ε, and the sunlight is AM1.5G. The sphere is far smaller than the wavelength, and a value for a range is a mean over photon energy. The dip is the lowest clear local minimum from 390 to 750 nm, and its place is only rough.", "The lowest plasmon is taken as the first energy at which ε₁ rises through zero with an ε₂ under 2, or under 5 if that zero is sharp. The strongest peak of energy loss can lie far higher. Over 8 eV ε₁ often grazes zero, so the plasmon can be many eV wide, and another zero could have counted. Its energy hasn't been tested against measurement."], "caution": "The crystal's structure or ground state is in some doubt; see the notes after the results.", "values": {"unscreened_plasma_energy_of_free_electrons_eV": 3.02, "least_unscreened_plasma_energy_over_polarisations_eV": 2.3, "polarisation_of_plasmon_and_onset": "along c", "lowest_plasmon_eV": 15.68, "interband_onset_eV": null, "reflectance_percent": {"450 nm": 59, "550 nm": 54, "633 nm": 62, "650 nm": 62}, "permittivity_at_633_nm": {"ε1": -3.8, "ε2": 28}, "dip_in_reflectance": {"wavelength_nm": 530, "reflectance_percent": 53}, "interband_ε2": {"0.5 eV": 57, "0.75 eV": 55, "1 eV": 40, "1.25 eV": 35, "1.5 eV": 30, "2 eV": 26, "3 eV": 13, "5 eV": 11}, "plasmonic_quality_−ε1/ε2_at_633_nm": 0.13, "colour_CIELAB": {"L*": 80, "a*": 5, "b*": -1, "C*": 6}, "sunlight_absorbed_by_an_opaque_piece_percent": 40, "daylight_through_a_10_nm_film_percent": 20, "width_of_hyperbolic_range_eV": 0.0, "absorption_of_a_small_sphere_in_water_um2_per_um3": {"400 to 700 nm": 14, "700 to 1350 nm": 4.1}, "mean_interband_ε2_from_800_to_2500_nm": 43}, "structure": {"cell": {"a": 6.949, "c": 3.718}, "sites": [["Hf", "3f", 0.4047, 0, 0], ["Pd", "2d", "1/3", "2/3", 0.5], ["Zn", "1a", 0, 0, 0], ["Al", "3g", 0.7493, 0, 0.5]], "relaxed_in": "r²SCAN", "starting_structure": "a calculated one from the Alexandria database"}, "ground_state": {"method": "r²SCAN", "program": "dft", "energy_above_hull_meV_per_atom": 90, "magnetic_order": "none"}, "notes_on_the_results": {"notes": ["The free electrons' plasma energy is 3.02 eV (2.3 across c and 4.1 along c). The plasmon is given for light polarised along c, where the crystal conducts best. That polarisation's ε₁ first rises through zero at 1.52 eV, but with an ε₂ of 25 that is too damped to count as a plasmon. The lowest zero that is sharp, or has little loss, is the plasmon at 15.68 eV.", "For light polarised along c, the ε₂ of the transitions between bands is already over 1 at 0.3 eV, the lowest energy that is looked at, so no onset is given. A clear window, in which it stays under 1 just above the plasmon, is looked for only where the plasmon lies under 5 eV.", "At 633 nm, depending on the polarisation, it reflects 60% across c and 65% along c, a contrast of 5 points.", "The absorption of a small sphere of it in water has no strong, clear peak between 0.5 and 5 eV, but rises to 47 μm² per μm³ by 5 eV. The sphere's plasmon needs ε₁ near −3.5 and a small ε₂.", "From 0.3 eV, the lowest energy that is looked at, to 1.52 eV, ε₁ is negative for one polarisation and positive for another, and that is the widest of several such stretches. But to count as hyperbolic it has to be larger in size than ε₂ in both, and no such range is 0.05 eV wide. Within that stretch it comes nearest at 0.38 eV, where ε is 22 + 53i across c and −48 + 115i along c.", "The remaining notes are on the crystal's structure and ground state.", "Started from a learned potential's guess instead, DFT relaxes the crystal into another form, with space group P-62m and 17.17 Å³ per atom, which is 8 meV per atom lower, and which the energy above the hull doesn't count."]}, "run_times": {"this_property": ["r²SCAN single point with independent-particle optics (9 atoms, 588 k-points, 142 bands, k·p interpolation between the k-points): 2.0 min on 4 vCPUs (Intel Xeon)."]}}